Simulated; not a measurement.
{"formula": "CaYAgS3", "space_group": "C2/m", "property": "spin–orbit splittings at the band edges", "method": {"name": "r²SCAN with spin–orbit coupling", "program": "dft", "known_error": "In our tests on 11 semiconductors with no atom heavier than tellurium, r²SCAN's split-off energies were typically 5% under the measured ones (in Carrier and Wei, arXiv:cond-mat/0403409), while its gaps are usually too narrow, and its spin splittings have had only one test against measurement (Sakano et al., arXiv:1205.3005)."}, "notes": ["The bands, and so the gap, were made self-consistent with spin–orbit coupling, with no atom moved.", "The crystal has an inversion, which with time reversal keeps every level twofold, so no band's spins are split.", "Coordinates of k are in the reciprocal axes of the conventional cell.", "The remaining notes are on the crystal's structure and ground state.", "r²SCAN puts Cu's and Ag's filled d levels too high, so such a compound's gap is typically 0.6 to 1.1 eV too narrow, and can close."], "structure": {"cell": {"a": 17.176, "b": 3.88, "c": 8.197, "beta": 103.94}, "sites": [["Ag", "4i", 0.0249, 0, 0.7146], ["Ca", "4i", 0.369, 0, 0.9288], ["Y", "4i", 0.3348, 0, 0.4094], ["S", "2a", 0, 0, 0], ["S", "2d", 0, 0.5, 0.5], ["S", "4i", 0.1711, 0, 0.3538], ["S", "4i", 0.1826, 0, 0.8327]], "relaxed_in": "r²SCAN", "starting_structure": "a calculated one from the Open Quantum Materials Database"}, "values": {"r²SCAN_gap_without_the_coupling_eV": 0.99, "r²SCAN_gap_with_the_coupling_eV": 0.98, "valence_top_at": "Γ", "conduction_bottom_at": "zone-boundary point k = (1, 0, 0)", "valence_spin_splitting_meV": 0, "valence_spin_splitting_coefficient_α_eV_Å": 0, "conduction_spin_splitting_meV": 0, "conduction_spin_splitting_coefficient_α_eV_Å": 0}, "ground_state": {"method": "r²SCAN", "program": "dft", "energy_above_hull_meV_per_atom": 45, "magnetic_order": "none"}, "notes_on_the_results": {"notes": ["Without the coupling, neither edge is a threefold level that lies clear of the other bands, so no split-off energy is given."]}, "run_times": {"this_property": ["r²SCAN+SOC single point with band energies (12 atoms, 80 k-points, with a search for the band edges over many further k-points): 21 s on 16 vCPUs (AMD EPYC)."]}}